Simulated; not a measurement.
{"step": "Ir(C2H4)2(Cp)* → Ir(C2H4)2* + (Cp)*", "covered_by": "O*, 14 in the cell, or 7.7 a nm²", "abbreviations": {"Cp": "cyclopentadienyl, C5H5"}, "face": "Ir(211)", "about": "Part of a network of reactions for the thermal atomic layer deposition of Ir on itself. The slab was cut from the crystal at rev-vdW-DF2's lattice (a = 3.859 Å), and is 8.5 Å thick, with its lowest 50% of atoms held. It has (111) terraces three atoms wide, between (100) steps. In rev-vdW-DF2's tests of this slab with Cl, CO and an adatom, a finer k-mesh than the energies' moved an energy of adsorption by up to 0.008 eV (0.4%), a wider cell (where the site was the same) by 0.009 eV (0.5%), and more held layers by 0.02 eV (1.2%), where the percentages are of those energies' mean size.", "method": "Plane-wave PAW DFT in our DFT code. rev-vdW-DF2 made the structures and vibrations, from starts that learned potentials proposed, and r²SCAN+rVV10, optB88-vdW and RPBE are single points on those structures. optB88-vdW is close kin to rev-vdW-DF2, so their agreement shows little. RPBE has no dispersion, so it binds large fragments too weakly, to the slab and to each other. A star marks what is adsorbed. Energies are electronic, with no zero-point energy unless they say so. PET-MAD ran with D3 dispersion. The slab is Ir120, with its lowest 60 atoms held, in a cell of 1.82 nm² by 30 Å, with a dipole correction. Its k-mesh is 2×2 shifted for structures and 2×2 shifted for energies, which are extrapolated from a Gaussian smearing of 0.2 eV. Each energy had a search for lower electronic states. rev-vdW-DF2's also tested for a magnet, and the other methods have spin only where it found one. In a bond or a structure the slab's atoms are marked (s) and the layer's (l), and z is from the slab's highest atom under the layer alone. Atoms count as bonded within 1.22 times the sum of their covalent radii plus 0.1 Å, and hollows of different stacking aren't told apart. Wavenumbers are with the slab held still, so by the reduced mass the stretch of a bond to one of its atoms is too low, by up to about half where that atom is much the lighter. The layer is held still too, so the stretch of a heavy atom's bond to one of its light atoms can be several times too low. The layer's copies are spectators, and whatever the equation names is added to them. Every structure has that same count, which stay whole on the slab but are arranged anew, and its energy is taken against the layer alone, as its own search arranged it, which needn't be the lowest way. What is added can squeeze the spectators into the rest of a small cell, which can cost more than on a wide face at this coverage. Only a metal atom that is added, bare or in a complex, may bond to spectators, and not if one of its ligands is their like. Any other bond to one counts as another species, and so as another step. Whether such a layer would form, or last at a process's temperature, isn't tested here. Each reactant and product is at its lowest found, in a cell of its own with the whole layer. But Ir(C2H4)2(Cp)* was sought by landing the free molecule, so a lower form may lie behind a barrier. A path may pass through such a form, and the values still count from the given one.", "the_layer_alone_in_rev-vdW-DF2": {"copies_by_their_bonds": {"O to 2 Ir": 10, "O to 3 Ir": 4}}, "search": "The learned potential PET-MAD began 32 scans, tried tops in 48 further arrangements of the spectators, and refined the lowest. A further search put DFT's top on the clean face among the spectators. DFT tried only the lowest few paths, and a lower one may exist. Moves between sites, of the spectators too, are taken to be faster than the step.", "known_errors": ["Against 15 barriers of small molecules on Ru, Rh, Ir and NiAl, derived from measurements (three are those of functionals that match molecular beams, one of them RPBE), the mean absolute error was 0.41 eV (46% of the mean size) in rev-vdW-DF2, 0.50 (55%) in r²SCAN+rVV10, 0.35 (39%) in optB88-vdW and 0.16 (18%) in RPBE. On average rev-vdW-DF2 put the 7 from the gas 0.56 eV (77%) too low, the 5 splittings on the surface 0.29 eV (31%) too low and the 3 recombinations 0.28 eV (22%) too high. In rev-vdW-DF2, 29 differences between them of over 0.2 eV (0.87 on average) were 58% off, and 86% had the right sign. So rev-vdW-DF2 missed our pass mark (0.2 eV and 25%, with differences under 50% off and 85% right in sign). RPBE met it. Trends between faces are barely tested. No measured case had a halogen, a precursor or a large ligand, or was on Mo or a silicide.", "In all 26 whole reactions that were checked against tabulated enthalpies (of metal halides, carbonyls and RuO₄), all four methods put the way from the gaseous precursor to the film too far uphill, by a mean 1.6 to 1.9 eV a molecule (47% to 57% of the mean size). Their spread doesn't show this error, and how it's shared among the steps is unknown.", "That check is of clean faces. Among spectators only two values were checked, water's binding among O on Ru and CO's barrier to burning among O on Rh (with 0.44 of a layer, against the measured 0.5), and the mean absolute error was 0.18 eV (20% of the mean size) in rev-vdW-DF2, 0.33 (37%) in r²SCAN+rVV10, 0.18 (21%) in optB88-vdW and 0.27 (30%) in RPBE. These are too few for a pass.", "A lower arrangement may exist. A fragment that is no step's reactant has seldom had such a start.", "Of 161 random states and tops on covered faces, a search twice as long from another seed found one lower by over 0.1 eV for 29 (18%), by 1.12 eV at most, and only a higher one for 25. It found one for 1 of the 2 that had none.", "In 14 random cases with no spin in the narrower cells, VASP's r²SCAN+rVV10 gave the saddles' heights over their two ends within 0.008 eV of this program's on average (1.0% of their mean size), and 0.04 eV at worst."], "outcome": "The top is a saddle that was converged on DFT's forces, with a negative curvature along its mode. DFT relaxations from its two sides gave the structures before and after it. Those could stop at 0.05 eV/Å, so either may be a shelf and no true minimum. It's the highest point of a path of several stages, not all of which DFT followed. The reactants are still whole on both sides of this saddle, so it only changes how they're bound. A further search went on from there towards the products, and its top lies 0.13 eV lower in rev-vdW-DF2.", "top_above_the_reactants_eV": {"covered": {"rev-vdW-DF2": 1.28, "r²SCAN+rVV10": 1.26, "optB88-vdW": 1.29, "RPBE": 1.78, "range": "0.52 eV, 37% of their mean size (0.03 eV without RPBE)"}, "clean": {"rev-vdW-DF2": 0.01, "r²SCAN+rVV10": 0.01, "optB88-vdW": 0.03, "RPBE": 0.02}}, "top_above_the_free_molecule_eV": {"covered": {"rev-vdW-DF2": -0.68, "r²SCAN+rVV10": -1.06, "optB88-vdW": -0.9, "RPBE": 1.55, "range": "2.61 eV, 249% of their mean size (0.38 eV without RPBE)", "signs": "differ, but only by RPBE's"}, "clean": {"rev-vdW-DF2": -4.9, "r²SCAN+rVV10": -5.62, "optB88-vdW": -4.7, "RPBE": -2.33}}, "rates": {"about": "By transition-state theory, at kT/h over the highest in free energy of the top and the two sides, with no tunnelling, diffusion or count of equivalent paths. Where two fragments meet, a constant is per site, and is to be multiplied by both coverages. The adsorbate's atoms vibrate harmonically on a rigid slab, with imaginary modes and those under 50 cm⁻¹ raised to that, which understates the entropy of what is loosely bound. They leave out the layer's own vibrations and the entropy of its arrangements. The products apart have no energy here, so no rise to them is counted.", "°C": [200, 300, 400], "forward": {"rev-vdW-DF2_zero_point_change_to_the_top_eV": -0.04, "rev-vdW-DF2_prefactor_over_the_top_at_300_°C_per_s": "1.1e+12", "log10_rate_constant_per_s": {"rev-vdW-DF2": [-1.1, 1.2, 2.8], "r²SCAN+rVV10": [-0.9, 1.4, 3.0], "optB88-vdW": [-1.3, 1.0, 2.7], "RPBE": [-6.5, -3.2, -1.0], "range": [5.6, 4.6, 4.0], "range_without_RPBE": [0.4, 0.4, 0.3]}}, "from_the_gas": {"about": "Of an ideal gas that is trapped at every collision, and then either leaves or takes this step, on 15 sites a nm². It assumes a free way to where the path begins, which may be a ready hole in the layer, so the real chance may be orders of magnitude lower.", "collisions_per_site_and_s_at_10_Pa": [4600.0, 4100.0, 3800.0], "log10_chance_per_collision_if_the_way_in_is_free": {"rev-vdW-DF2": [-0.1, -0.6, -1.3], "r²SCAN+rVV10": [0.0, 0.0, 0.0], "optB88-vdW": [0.0, 0.0, -0.2], "RPBE": [-23.3, -20.2, -18.0], "range": [23.3, 20.2, 18.0], "range_without_RPBE": [0.1, 0.6, 1.3]}}}, "in_rev-vdW-DF2": {"apart": {"Ir(C2H4)2(Cp)*": "C to 1 Ir"}, "along_the_path": {"before": {"eV_against_the_top_on_the_structures_mesh": -0.61, "parting_Ir1–C22_Å": 2.19, "bonded": "C to 1 Ir"}, "top": {"eV_against_the_top_on_the_structures_mesh": 0.0, "parting_Ir1–C22_Å": 2.17, "bonded": "C to 1 Ir (×2); Ir to a spectator's O"}, "after": {"eV_against_the_top_on_the_structures_mesh": -0.18, "parting_Ir1–C22_Å": 2.29, "bonded": "C to 1 Ir (×2); Ir to a spectator's O"}}, "at_the_top": {"bonds_to_the_slab_Å": {"C14–Ir(s)": [2.34], "C16–Ir(s)": [2.25]}, "own_bonds_Å": {"Ir1–C2": 2.2, "Ir1–C5": 2.15, "C2–C5": 1.41, "Ir1–C8": 2.12, "Ir1–C11": 2.12, "C8–C11": 1.44, "Ir1–C14": 2.25, "C14–C16": 1.49, "C16–C18": 1.46, "C18–C20": 1.39, "Ir1–C22": 2.17, "C14–C22": 1.43, "C20–C22": 1.45}, "bader_charge_e": 0.9, "bader_charges_e": {"Ir1": 0.71, "C2": -0.08, "C5": -0.1, "C8": -0.08, "C11": -0.07, "C14": -0.22, "C16": -0.08, "C18": -0.03, "C20": -0.03, "C22": -0.07}, "work_function_eV": {"the_layer_alone": 6.82, "with_it": 5.11}, "wavenumbers_cm-1": "63i 39 66 70 75 96 126 145 165 190 227 242 292 304 327 384 437 476 519 550 560 705 746 774 783 794 804 809 815 884 898 907 926 929 975 980 992 1001 1008 1014 1028 1059 1087 1151 1167 1190 1198 1227 1252 1337 1357 1415 1436 1441 1477 1491 2602 3013 3014 3016 3025 3049 3096 3100 3123 3126 3132 3140 3144", "to_the_nearest_spectators_Å": ["Ir1–O(l) 2.28", "H17–O(l) 2.20", "H12–O(l) 2.45"], "structure_Å": "Ir1 0.00 0.00 3.00; C2 -1.83 -0.68 4.02; H3 -2.55 -0.92 3.24; H4 -1.62 -1.48 4.73; C5 -1.55 0.66 4.35; H6 -1.12 0.92 5.32; H7 -2.06 1.47 3.82; C8 0.97 -1.13 4.51; H9 0.37 -1.21 5.42; H10 2.00 -0.84 4.71; C11 0.66 -1.98 3.39; H12 -0.15 -2.70 3.42; H13 1.46 -2.26 2.69; C14 1.31 0.63 1.29; H15 1.01 -0.26 0.65; C16 0.73 2.00 1.18; H17 -0.31 2.08 0.87; C18 1.01 2.59 2.49; H19 0.66 3.57 2.80; C20 1.80 1.73 3.25; H21 2.19 1.93 4.25; C22 2.05 0.51 2.50; H23 2.81 -0.23 2.72; Ir(s) 2.19 0.46 -0.87; Ir(s) 1.54 3.04 -0.65; O(l) -1.50 -0.20 1.30; O(l) -2.45 2.33 1.28; O(l) -1.47 -3.01 1.37"}}, "notes": ["Ir(C2H4)2(Cp)* is bound differently on the clean face (Ir to 5 Ir; C to 1 Ir (×6); H to 1 Ir), so the two faces' values are of unlike states."], "doubts": ["The barrier to getting through the layer from the gas has no estimate here, and may be what limits this step.", "Some of these results are doubtful; see the notes after them."], "notes_on_the_results": {"doubts": ["Ir(C2H4)2(Cp)* on the clean face has a ring that lies on the slab, and holds its Ir by only one carbon, so it's well on the way to splitting.", "In rev-vdW-DF2 1 of 5 starts of Ir(C2H4)2(Cp)* on the clean face didn't stay as they were. The lowest of those became Ir(CH2CH)(C2H4)(Cp)* + H*, 0.21 eV above the given state, which may be short-lived.", "On PET-MAD 14 of 112 starts of Ir(C2H4)2(Cp)* on the clean face broke up, so it may split as it lands. Its state is only the lowest that stayed whole."]}, "run_times": ["a search for a fragment's layers with the learned potential PET-MAD (158 atoms): 4,424 s on 16 vCPUs (AMD EPYC).", "anneals by molecular dynamics, and relaxations with a learned potential, and not DFT (134 atoms): 85 s on one shared H100.", "relaxations with a learned potential, and not DFT (134 atoms): 1 s on one shared H100.", "rev-vdW-DF2 relaxation of a slab in our DFT code, 4 runs (134 atoms): 183 to 268 s each on 16 vCPUs (AMD EPYC, Intel Xeon).", "rev-vdW-DF2 single point on a slab in our DFT code, with a search for lower electronic states, 4 runs (134 to 157 atoms): 190 to 1,810 s each on 16 vCPUs (AMD EPYC, Intel Xeon).", "a search for a fragment's poses with the learned potential PET-MAD (143 atoms): 3,011 s on 16 vCPUs (Intel Xeon).", "a search for a step's saddles with the learned potential PET-MAD, 4 runs (143 to 157 atoms): 502 to 9,884 s each on 16 vCPUs (AMD EPYC, Intel Xeon).", "a search for a fragment's poses among spectators with the learned potential PET-MAD (157 atoms): 1,896 s on 16 vCPUs (Intel Xeon).", "rev-vdW-DF2 search for a saddle and its ends in our DFT code, with the learned potential PET-MAD choosing the steps, 3 runs (157 atoms): 1,731 to 6,540 s each on 16 vCPUs (AMD EPYC, Intel Xeon).", "r²SCAN+rVV10 single point on a slab in our DFT code, with a search for lower electronic states, 2 runs (134 to 157 atoms): 558 to 760 s each on 16 vCPUs (Intel Xeon).", "optB88-vdW single point on a slab in our DFT code, with a search for lower electronic states, 2 runs (134 to 157 atoms): 195 to 206 s each on 16 vCPUs (AMD EPYC, Intel Xeon).", "RPBE single point on a slab in our DFT code, with a search for lower electronic states, 2 runs (134 to 157 atoms): 120 to 232 s each on 16 vCPUs (Intel Xeon).", "rev-vdW-DF2 force constants of an adsorbate by finite differences in our DFT code, 4 runs (157 atoms): 1,783 to 4,176 s each on 16 vCPUs (AMD EPYC, Intel Xeon)."]}